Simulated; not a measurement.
{"formula": "Ba2Cu2PtO6", "space_group": "R-3m", "property": "lattice thermal conductivity", "of": {"temperature_K": 300}, "method": {"name": "harmonic phonons by finite displacements in r²SCAN", "program": "Our DFT code for the forces and phonopy 4.13 for the interpolation, with our own scripts for the force constants and sums", "known_error": "In our tests of r²SCAN, 11 of 136 crystals with a measured structure had an imaginary mode, and in 7 crystals whose lowest mode was at 20i to 73i cm⁻¹, VASP's lay within 9 cm⁻¹ of it."}, "notes": ["Its magnetic state has less symmetry than its space group, as has any distortion that comes with it, which can split modes, and where it makes two kinds of one named point, the softer is listed.", "Wavevectors q are in the reciprocal axes of the conventional cell.", "The values leave out spin–orbit coupling.", "The remaining notes are on the crystal's structure and ground state.", "r²SCAN binds monovalent Cu in oxides too weakly against divalent Cu and the metal, by about 0.1 eV for each Cu atom in our test against measurement. So it makes Cu₂O unstable against CuO and Cu, though the real one is stable.", "r²SCAN can choose the wrong magnetic order, or give one to a crystal that really has none."], "caution": "Some of these results are doubtful; see the notes after them.", "values": {"conductivity_W_per_m_K": null}, "structure": {"cell": {"a": 5.838, "c": 16.138}, "sites": [["Ba", "6c", 0, 0, 0.2204], ["Cu", "6c", 0, 0, 0.4091], ["Pt", "3a", 0, 0, 0], ["O", "18h", 0.1525, 0.8475, 0.0812]], "relaxed_in": "r²SCAN", "starting_structure": "a calculated one from the Alexandria database"}, "ground_state": {"method": "r²SCAN", "program": "our DFT code", "energy_above_hull_meV_per_atom": 108, "magnetic_order": "antiferromagnetic", "kind_of_order_is_decided_in_this_method": false}, "notes_on_the_results": {"notes": ["No conductivity was calculated, since the Boltzmann equation needs every phonon to be real.", "With so small a gap the electrons are smeared by 0.15 eV, as a metal's are, which can put some of them across it.", "There are imaginary modes at 6 of the 6 wavevectors that were calculated. The lowest calculated mode is 170i cm⁻¹ at q = (0, 1/2, 1). It has 94% of its kinetic energy on O, and moves the atoms mostly perpendicular to c. O moves furthest. So the crystal would distort at 0 K, unless zero-point motion prevents it. Heat can make such a structure stable, which harmonic phonons can't show.", "The remaining notes are on the crystal's structure and ground state.", "The magnetic order is undecided, since the states that were compared may fill their orbitals differently.", "In its magnetic order, a distortion strains the crystal by up to 2.7% and shifts atoms by up to 0.06 Å, which is averaged out in the structure that is given.", "Without a U, the gap in r²SCAN of a compound with moments on an open d shell can be several times too narrow."]}, "run_times": {"this_property": ["Our DFT code, r²SCAN single point, 92 runs (spin-polarised): from 27 s (22 atoms, 192 k-points) to 4.3 min (44 atoms, 96 k-points) on 16 vCPUs, summing to 3.3 h.", "phonopy, phonon spectrum and thermal properties from given force constants (11 atoms): 2 s on 4 vCPUs (Intel Xeon).", "phonopy, phonon density of states from given force constants (11 atoms): 2 s on 4 vCPUs (Intel Xeon).", "Together these used 54 vCPU-hours."]}}